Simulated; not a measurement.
{"formula": "Sc4RhGa12", "space_group": "Im-3m", "property": "Bader charges", "method": {"name": "r²SCAN, with Bader's analysis of the density", "program": "our DFT code", "known_error": "In our tests on over 100 crystals, our DFT code's and VASP's mean charges of an element differed by 0.01 e in the median, and by about 0.3 e at most, in perchlorates, where our DFT code's match a calculation with all the electrons."}, "notes": ["Sites are numbered by element in the order of the structure's list, and are given only where an element's atoms differ by 0.05 e or more.", "A Bader charge is not an oxidation state: in a salt it's usually smaller, and in an alloy it also counts how the atoms share the space.", "Our own script averages the atoms' charges, and gives any maximum of the density on a bond between two like atoms of a non-metal or metalloid to those atoms.", "Electrons between the atoms, as in an electride, count as an atom's unless the density has a maximum there."], "values": {"mean_charges_e": {"Sc": 1.48, "Rh": -1.05, "Ga": -0.4}, "charges_of_unlike_sites_e": {"Ga1": -0.49, "Ga2": -0.32}, "mean_basin_volumes_Å3": {"Sc": 11.7, "Rh": 20.0, "Ga": 18.4}}, "structure": {"cell": {"a": 8.313}, "sites": [["Sc", "8c", 0.25, 0.25, 0.25], ["Rh", "2a", 0, 0, 0], ["Ga", "12d", 0.25, 0, 0.5], ["Ga", "12e", 0.2924, 0, 0]], "relaxed_in": "r²SCAN", "starting_structure": "a calculated one from the Alexandria database"}, "ground_state": {"method": "r²SCAN", "program": "our DFT code", "energy_above_hull_meV_per_atom": 7, "magnetic_order": "none"}, "run_times": {"this_property": ["Our DFT code, r²SCAN single point with Bader charges (17 atoms, 7×7×7 k-mesh): 36 s on 4 vCPUs (AMD EPYC)."]}}